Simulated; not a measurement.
{"formula": "ZnTe", "space_group": "F-43m", "property": "lattice thermal conductivity", "of": {"temperature_K": 300}, "method": {"name": "the phonons' Boltzmann equation with three-phonon, four-phonon and isotope scattering, and wave-like tunnelling between branches, on forces from r²SCAN+rVV10", "program": "The DFT code, phono3py 4.13 and FourPhonon 1.3, with our own scripts for the force constants", "known_error": "In our test of r²SCAN near 300 K on 44 crystals that are bonded in three dimensions, it lay typically 13% above single crystals' measured values and 50% above polycrystals', and one in ten was off by a factor of 2."}, "notes": ["The conductivity is a mean over directions, for the perfect lattice as it is at 0 K, whether or not that survives to this temperature.", "The force constants were fitted to the forces in 76 randomly displaced supercells, with Born charges found by perturbation theory with r²SCAN.", "The strongest bonds set the cubic forces' share, which says little of a loosely held atom.", "The carriers' medians are weighted by the heat that each mode carries, and that of the free path needn't be the product of the other two. These medians follow whichever modes still carry the heat, so more scattering can raise them.", "Branches are counted from the lowest at each wavevector.", "The phonons' mesh has 9,261 wavevectors, and a listed mode's share of the heat is that of all its equivalent wavevectors together. The modes nearest Γ also stand for the longer waves that the mesh misses, so their shares, and those of the lowest frequencies, depend on the mesh. The four-phonon rates are sampled at random, so the lifetime and share of a mode that is scattered mostly that way can be far off.", "Tunnelling between branches is in the conductivity, and is left out of the shares of the heat and of the medians. Tunnelling isn't calculated again for any figure in grains, with one isotope or without four-phonon scattering.", "The grains' walls are taken to scatter every phonon.", "Wavevectors q are in the reciprocal axes of the conventional cell.", "The values leave out spin–orbit coupling.", "The remaining notes are on the crystal's structure and ground state.", "The gap in r²SCAN+rVV10 is typically 20 to 30% too narrow, by our tests.", "With spin–orbit coupling a gap in r²SCAN+rVV10 is usually too narrow, so it needn't be nearer the real one than the gap without."], "values": {"conductivity_W_per_m_K": 21, "isotopically_pure_conductivity_W_per_m_K": 22, "conductivity_in_100_nm_grains_W_per_m_K": 6.9, "lattice_thermal_diffusivity_mm2_per_s": 14, "isochoric_heat_capacity_MJ_per_m3_K": 1.42, "heat_carriers": {"median_free_path_nm": 470, "median_speed_km_per_s": 2.1, "median_lifetime_ps": 250, "percent_of_heat_capacity_that_carries_half_the_heat": 1.0}, "frequency_below_which_heat_is_carried_cm-1": {"50%": 33, "90%": 75}, "percent_of_heat_by_frequency_cm-1": {"0 to 20": 16, "20 to 30": 28, "30 to 40": 22, "40 to 50": 9, "50 to 60": 7, "60 to 70": 6, "70 to 80": 4, "80 to 90": 3, "90 to 100": 2, "over 100": 3}, "percent_of_heat_by_branch": {"1": 30, "2": 33, "3": 36, "4": 0, "5": 0, "6": 0}, "modes_that_carry_the_most_heat": [{"branch": 3, "at": "q = (2/21, 2/21, 0)", "equivalent_wavevectors": 12, "frequency_cm-1": 29, "speed_km_per_s": 3.8, "lifetime_ps": 950, "percent_of_heat": 9.0}, {"branch": 3, "at": "q = (1/7, 1/21, 1/21)", "equivalent_wavevectors": 24, "frequency_cm-1": 33, "speed_km_per_s": 3.9, "lifetime_ps": 290, "percent_of_heat": 5.3}, {"branch": 2, "at": "q = (1/7, 1/7, 1/21)", "equivalent_wavevectors": 24, "frequency_cm-1": 26, "speed_km_per_s": 2.4, "lifetime_ps": 450, "percent_of_heat": 2.8}, {"branch": 3, "at": "q = (1/21, 1/21, 1/21)", "equivalent_wavevectors": 8, "frequency_cm-1": 19, "speed_km_per_s": 4.2, "lifetime_ps": 270, "percent_of_heat": 2.7}, {"branch": 2, "at": "q = (4/21, 2/21, 0)", "equivalent_wavevectors": 24, "frequency_cm-1": 28, "speed_km_per_s": 2.1, "lifetime_ps": 480, "percent_of_heat": 2.4}, {"branch": 3, "at": "q = (2/21, 0, 0)", "equivalent_wavevectors": 6, "frequency_cm-1": 19, "speed_km_per_s": 3.6, "lifetime_ps": 470, "percent_of_heat": 2.4}, {"branch": 1, "at": "q = (5/21, 1/7, 1/21)", "equivalent_wavevectors": 48, "frequency_cm-1": 27, "speed_km_per_s": 1.9, "lifetime_ps": 310, "percent_of_heat": 2.4}, {"branch": 1, "at": "q = (5/21, 1/21, 1/21)", "equivalent_wavevectors": 24, "frequency_cm-1": 29, "speed_km_per_s": 2.0, "lifetime_ps": 390, "percent_of_heat": 1.7}], "heat_capacity_weighted_anharmonic_linewidth_percent_of_frequency": 1.1, "cubic_forces_at_classical_thermal_displacements_percent_of_harmonic": 21, "four_phonon_percent_of_heat_carrying_phonons_scattering": 26, "tunnelling_percent_of_conductivity": 1}, "measured": ["The measured thermal conductivity of the lattice is 18 W/(m K), at 300 K (quoted by Toher et al., arXiv:1407.7789, 2014).", "Defects scatter too, so a real sample's value tends to lie below a perfect crystal's.", "Measured: thermal conductivity 0.18 W/(cm K), or 18 W/(m K) (cubic, 300 K).", "Measured: thermal conductivity 18 W/(m K) (300 K).", "Measured: thermal conductivity 0.18 W/(cm K) (300 K, lattice part)."], "structure": {"cell": {"a": 6.082}, "sites": [["Zn", "4a", 0, 0, 0], ["Te", "4c", 0.25, 0.25, 0.25]], "relaxed_in": "r²SCAN+rVV10", "starting_structure": "a calculated one from the Materials Project"}, "ground_state": {"method": "r²SCAN+rVV10", "program": "dft", "energy_above_hull_meV_per_atom": 0, "magnetic_order": "none"}, "notes_on_the_results": {"notes": ["The conductivity would be 47% higher without four-phonon scattering, and 1% lower in the relaxation-time approximation.", "Our own correction for the longest sound waves, which phono3py's mesh samples poorly, gives 7% of the conductivity.", "A separate calculation of its harmonic spectrum, by frozen waves, found no imaginary mode at its own wavevectors.", "The remaining notes are on the crystal's structure and ground state.", "The crystal's relaxation began in space group P3_1 with 6 atoms in the primitive cell, and ended within 0.03 Å of the higher symmetry of space group F-43m."]}, "run_times": {"this_property": ["Drawing of randomly displaced supercells: 1 s on 4 vCPUs (AMD EPYC).", "r²SCAN+rVV10 single point, 44 runs: from 6 s (24 atoms, 12 k-points) to 17 s (30 atoms, 3×3×3 k-mesh) on 16 vCPUs (AMD EPYC), summing to 7.2 min.", "r²SCAN+rVV10 single point, 36 runs: from 12 s (16 atoms, 12 k-points) to 21 s (28 atoms, 2×2×2 k-mesh) on 4 vCPUs (AMD EPYC), summing to 10 min.", "r²SCAN DFPT permittivity and Born charges with their ground state (2 atoms, 7×7×7 k-mesh, 7×7×7 k-mesh for the density and further k-points of its own for the field's response): 13 s on 4 vCPUs (AMD EPYC).", "phono3py and FourPhonon, phonon Boltzmann transport with three-phonon scattering and randomly sampled four-phonon processes, after a fit of force constants to given forces (2 atoms, 9,261 three-phonon q-points): 2.0 min on 16 vCPUs (AMD EPYC).", "Together these used 3.2 vCPU-hours."]}}